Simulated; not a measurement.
{"formula": "Nb4SnC2S", "space_group": "P-6m2", "property": "Mössbauer parameters", "of": {"nucleus": "119Sn"}, "method": {"name": "r²SCAN", "program": "dft", "known_error": "In our tests its isomer shifts missed 27 measured ones by 0.12 mm/s on average, and its splittings were typically a quarter off, and too large for tin(II)."}, "notes": ["The parameters are for atoms at rest. Velocities are for the γ ray of 23.87 keV. The splitting has the sign of eQVzz, for the excited level's tabulated quadrupole moment Q of −132 mb (Stone, IAEA, INDC(NDS)-0833, 2021).", "The isomer shift is against CaSnO₃ or SnO₂, from the density at the nucleus by a straight line that is fitted to the measured shifts of 27 sites. How well it ranks similar crystals hasn't been tested.", "Spin–orbit coupling is left out, which can move the gradients at and beside Sn. In our tests it moved some heavy elements' by next to nothing, and Bi's in Bi₂Se₃ by over half."], "values": {"sites": {"Sn": {"isomer_shift_mm_per_s": 2.0, "quadrupole_splitting_mm_per_s": 2.24, "Vzz_1e21_V_per_m2": -27.0, "asymmetry": 0, "Vzz_axis": "along c"}}}, "structure": {"cell": {"a": 3.295, "c": 12.656}, "sites": [["Nb", "2g", 0, 0, 0.3595], ["Nb", "2h", "1/3", "2/3", 0.1841], ["Sn", "1a", 0, 0, 0], ["C", "2i", "2/3", "1/3", 0.2695], ["S", "1d", "1/3", "2/3", 0.5]], "relaxed_in": "r²SCAN", "starting_structure": "a calculated one from the Open Quantum Materials Database"}, "ground_state": {"method": "r²SCAN", "program": "dft", "energy_above_hull_meV_per_atom": 0, "magnetic_order": "none"}, "notes_on_the_results": {"notes": ["By Löwdin's projections, Sn's valence shell holds 1.39 s and 2.77 p electrons, of which the p orbital along the axis of Vzz holds 1.15 electrons, and the two across it 0.81 each on average. These counts move charge from anions to cations, so they compare only between sites with like neighbours, and to about 0.03 electron. In our tests such counts followed large changes of a gradient, but not always those of about 10%. In a few test crystals an s electron was worth about +3.6 mm/s of shift, and a p electron −0.4."]}, "run_times": {"this_property": ["r²SCAN single point with electric field gradients (8 atoms, 4,375 k-points): 14 s on 16 vCPUs (AMD EPYC).", "r²SCAN single point with electric field gradients (8 atoms, 1,805 k-points): 24 s on 4 vCPUs (AMD EPYC).", "r²SCAN single point (8 atoms, 900 k-points): 17 s on 4 vCPUs (AMD EPYC).", "Together these used 6.5 vCPU-minutes."]}}